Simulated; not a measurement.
{"formula": "WPt12In3", "space_group": "P4/mmm", "property": "magnetic ground state among collinear orders", "method": {"name": "r²SCAN", "program": "dft", "known_error": "On metals with no moment on V to Ni or in an f shell in our tests, it told rightly whether a magnet has a net moment or is an antiferromagnet in 4 of 7, gave moments to 7 of 18 that have no magnetic order, and made weak magnets' moments several times too large. Its competing phases and elements may have used any of our builds. Put on one zero, their energies agreed within 0.13 meV per atom in nine of ten, but about one magnetic run in fifty ended in another state."}, "notes": ["The moments are spins alone, and a site's is that within a sphere whose radius is about 0.4 of its atom's shortest bond.", "The values with spin–orbit coupling rest on a further run, with no atom moved and the spins started along c. All the others leave it out.", "The polarisation is averaged over about 0.1 eV."], "caution": "Some of these results are doubtful; see the notes after them.", "values": {"magnetic_order": "ferromagnetic", "kind_of_order_is_decided_in_this_method": false, "net_moment_μB_per_formula_unit": 0.15, "magnetisation_T": 0.007, "site_moments_μB": {"W": 0.14}, "spin_polarisation_at_fermi_level_percent": 9, "with_spin_orbit": {"net_spin_moment_μB_per_formula_unit": 0.11}, "without_it_on_the_same_k_points": {"net_spin_moment_μB_per_formula_unit": 0.11}, "list_of_orders": [{"order": "parallel spins", "energy_meV_per_magnetic_atom": 0}, {"order": "spins opposed in all of the W–W pairs at 15.99 Å", "energy_meV_per_magnetic_atom": 1.0}, {"order": "no moments", "energy_meV_per_magnetic_atom": 1.5}]}, "structure": {"cell": {"a": 3.997, "c": 15.991}, "sites": [["W", "1a", 0, 0, 0], ["Pt", "1c", 0.5, 0.5, 0], ["Pt", "1d", 0.5, 0.5, 0.5], ["Pt", "2h", 0.5, 0.5, 0.245], ["Pt", "4i", 0, 0.5, 0.1166], ["Pt", "4i", 0, 0.5, 0.3743], ["In", "1b", 0, 0, 0.5], ["In", "2g", 0, 0, 0.2518]], "relaxed_in": "r²SCAN", "starting_structure": "a calculated one from the Alexandria database"}, "ground_state": {"method": "r²SCAN", "program": "dft", "energy_above_hull_meV_per_atom": 0}, "notes_on_the_results": {"notes": ["By their coarse meshes of k-points, the list's energies can be several meV off.", "The magnetic order is undecided, since the lowest states are too close to rank with confidence. The values are for one of them. DFT often gives a metal weak moments that the real one lacks, so this one's may not be real.", "This is the lowest state found from seven collinear starts. The list's distances and energies, per W, are from rougher runs with fewer k-points, on the structure relaxed from parallel spins. With the full k-points, and relaxed only where that promised a gain, the best other state lies 0.2 meV per W higher."]}}